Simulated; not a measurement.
{"formula": "VOF2", "space_group": "Cc", "property": "magnetic ordering temperature, exchange couplings and magnons", "method": {"name": "r²SCAN+U (U = 1 eV on V) fit to collinear orders' energies, with a classical Monte Carlo", "program": "The DFT code and UppASD 6.0.2", "known_error": "On oxides and fluorides with a U it was mostly too low, and came within a quarter of the measured ordering temperature for 7 of 9 in our first test but only 1 of 11 in a second, where it gave 0.1 to 2 times the measured one, and it was far too high for a ferromagnetic iodide."}, "notes": ["The couplings are from the energies of collinear orders, with the relaxed crystal held. 23 runs were made, in cells of up to 48 atoms. The k-meshes have 18 to 30 points.", "In a ferrimagnet the Curie–Weiss temperature describes only the susceptibility far above the transition, and says little about the transition itself.", "The Curie–Weiss temperature is much rougher than an ordering temperature, and can have the wrong sign where couplings compete.", "A coupling's neighbours are the number of such pairs that an atom of its first site has, on average.", "With the same couplings, quantum spins S would have mean-field and Curie–Weiss temperatures (S + 1)/S times as large as these classical ones.", "With a U the couplings and magnons may still be too strong. Classical spins order too low, which can hide that in the temperature.", "An element's sites are numbered as they come in the structure.", "The remaining notes are on the crystal's structure and ground state.", "In our tests on five chlorides and bromides, the gap in r²SCAN with a U was up to 1.5 eV too narrow. We have tested no fluoride, whose gap may be several eV too narrow.", "r²SCAN+U can choose the wrong magnetic order, or give one to a crystal that really has none.", "A U can give moments to a compound with one d electron that really has none, as it does the metal SrVO₃, and VO₂, whose ions really pair."], "structure": {"cell": {"a": 8.857, "b": 5.093, "c": 13.178, "beta": 90.46}, "sites": [["V", "4a", 0, 0.0117, 0], ["V", "4a", 0.1656, 0.4723, 0.1649], ["V", "4a", 0.3226, 0.0318, 0.8339], ["O", "4a", 0.1082, 0.2008, 0.0706], ["O", "4a", 0.2728, 0.2981, 0.2377], ["O", "4a", 0.3578, 0.2769, 0.9088], ["F", "4a", 0.0206, 0.301, 0.5765], ["F", "4a", 0.1541, 0.1151, 0.4084], ["F", "4a", 0.1819, 0.199, 0.7412], ["F", "4a", 0.3145, 0.4002, 0.5702], ["F", "4a", 0.4539, 0.2227, 0.3982], ["F", "4a", 0.4773, 0.0978, 0.7353]], "relaxed_in": "r²SCAN+U (U = 1 eV on V)", "starting_structure": "a calculated one from the Materials Project"}, "values": {"curie_temperature_K": 16, "mean_field_temperature_K": 121, "curie_weiss_temperature_K": 65, "model_keeps_the_order": true, "magnon_bandwidth_meV": 128, "spin_wave_stiffness_meV_Å2": 55, "exchange_stiffness_pJ_per_m": 0.15, "mean_spins_with_what_they_induce_μB": {"V1": 1.0, "V2": 1.0, "V3": 1.0}, "chief_couplings": [{"pair": "V1–V2", "distance_Å": 3.51, "neighbours": 1, "spins": "parallel", "J_meV": 29.0}, {"pair": "V1–V2", "distance_Å": 3.69, "neighbours": 1, "spins": "parallel", "J_meV": 1.3}, {"pair": "V1–V3", "distance_Å": 3.61, "neighbours": 1, "spins": "opposed", "J_meV": -1.4}, {"pair": "V1–V3", "distance_Å": 3.63, "neighbours": 1, "spins": "opposed", "J_meV": 0.6}, {"pair": "V1–V3", "distance_Å": 3.77, "neighbours": 1, "spins": "opposed", "J_meV": -1.4}, {"pair": "V2–V3", "distance_Å": 3.64, "neighbours": 1, "spins": "opposed", "J_meV": -1.6}, {"pair": "V2–V3", "distance_Å": 3.67, "neighbours": 1, "spins": "opposed", "J_meV": 0.8}, {"pair": "V2–V3", "distance_Å": 3.78, "neighbours": 1, "spins": "opposed", "J_meV": -2.4}, {"pair": "V1–V1", "distance_Å": 5.09, "neighbours": 2, "spins": "parallel", "J_meV": 0.5}]}, "ground_state": {"method": "r²SCAN+U", "program": "dft", "energy_above_hull_meV_per_atom": 19, "magnetic_order": "ferrimagnetic"}, "notes_on_the_results": {"notes": ["They are fitted to E = −Σ J e·e over pairs of unit vectors, so a positive J favours parallel spins. There are 16 couplings, out to 5.1 Å, which take in those of longer bonds. Of the couplings, 7 are too small to tell from none, and taken as none. The fit has no separate term for 3 bonds within that reach, the shortest at 5.11 Å, so their couplings are either missing or taken in by others. The fit misses the energies by 0.17 meV per spin, where those energies span 22 meV per spin.", "All of one atom's couplings add up to: V1 +33.6, V2 +33.4, V3 +5.45 meV. In such a sum each counts as positive where it favours this order. In the model, parallel spins lie 3.6 meV per spin above this order, with the structure held.", "In the model this order is stable against every small turn, so no spiral, canting or other order lies lower.", "The magnons are from linear spin-wave theory without anisotropy. Their stiffness is the geometric mean of three principal values that run from 16 to 140 meV Å².", "The remaining notes are on the crystal's structure and ground state.", "The crystal lies 19 meV per atom above another structure of this formula, one from our own calculations in space group Cc too but with its atoms arranged differently."]}, "run_times": {"this_property": ["r²SCAN+U single point, 4 runs (24 atoms, 30 k-points, spin-polarised): 27 to 39 s each on 4 vCPUs, summing to 2.3 min.", "r²SCAN+U single point, 19 runs (spin-polarised): from 16 s (48 atoms, 18 k-points) to 43 s (48 atoms, 20 k-points) on 16 vCPUs (AMD EPYC), summing to 8.7 min.", "UppASD, classical Heisenberg Monte Carlo temperature scan with the model's ground state and spin waves (6 spins and 18 couplings per cell, supercells of some thousands of spins): 21 s on 16 vCPUs (AMD EPYC).", "Together these used 2.6 vCPU-hours."]}}